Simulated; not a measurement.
{"formula": "LiMnVO4", "space_group": "Cmcm", "property": "phonon spectrum", "method": {"name": "harmonic phonons by finite displacements in r²SCAN+U", "program": "The DFT code for the forces and phonopy 4.13 for the interpolation, with our own scripts for the force constants and sums", "known_error": "In our tests of r²SCAN on magnetic insulators, mostly with a U, the highest optical frequency at Γ, without any longitudinal shift, was typically 1% from the measured one and at worst 35% (17 crystals), and the entropy, which lacks the spins' part, up to 22% too low (4)."}, "notes": ["The force constants are from frozen waves at 6 distinct wavevectors, on a superlattice that is at least 10 Å across.", "The LO–TO splitting is from Born charges and ε∞ found by perturbation theory with PBEsol+U, on the crystal as relaxed in PBEsol+U, with a U of 3.9 eV on Mn and 2.4 eV on V, so the longitudinal modes and the highest frequency are less sure than the rest.", "The optical frequencies at Γ are without the shift of the longitudinal modes.", "The sums over the modes are given whether or not the crystal survives to each temperature, and leave out anharmonicity, thermal expansion and the spins' part.", "An instability between the calculated wavevectors could be missed, as could a weak one to a uniform strain.", "The Debye temperature is that of a Debye spectrum with the same mean frequency, and can lie far from the usual one, which rests on the sound waves.", "The dispersion's lines are in the reciprocal axes of the conventional cell, and run from Γ up to the wave that doubles the primitive cell. A point with * is interpolated, which is least sure for the lowest branches, and can make a real mode imaginary. At ζ = 0 the longitudinal modes have their shift for that direction.", "Wavevectors q are in the reciprocal axes of the conventional cell. After ≡ comes the shortest equivalent one.", "The remaining notes are on the crystal's structure and ground state.", "In our tests on oxides of divalent Mn or Ni, the gap in r²SCAN with a U was mostly too narrow, by up to 1.8 eV.", "r²SCAN+U can choose the wrong magnetic order, or give one to a crystal that really has none."], "structure": {"cell": {"a": 5.781, "b": 8.685, "c": 6.302}, "sites": [["Li", "4c", 0, 0.3383, 0.25], ["Mn", "4a", 0, 0, 0], ["V", "4c", 0, 0.6442, 0.25], ["O", "8f", 0, 0.2445, 0.5296], ["O", "8g", 0.2372, 0.5195, 0.25]], "relaxed_in": "r²SCAN+U (U = 1.7 eV on Mn and 1 eV on V)", "starting_structure": "a measured one from the Crystallography Open Database"}, "values": {"has_imaginary_modes": false, "highest_frequency_cm-1": 925, "optical_frequencies_at_gamma_cm-1": [107, 146, 153, 153, 170, 173, 181, 194, 196, 220, 223, 225, 243, 246, 255, 308, 309, 323, 342, 349, 364, 368, 372, 377, 392, 395, 417, 465, 478, 480, 491, 711, 731, 770, 772, 825, 845, 864, 873], "highest_longitudinal_frequency_at_gamma_cm-1": 925, "frequencies_at_zone_boundary_cm-1": {"q = (0, 0, 1/2)": [83, 83, 95, 95, 144, 144, 165, 165, 208, 208, 216, 216, 220, 220, 233, 233, 242, 242, 311, 311, 332, 332, 354, 354, 368, 368, 383, 383, 384, 384, 467, 467, 520, 520, 721, 721, 768, 768, 845, 845, 914, 914], "q = (1, 0, 0) ≡ (0, 1, 0)": [95, 95, 123, 137, 140, 140, 140, 156, 166, 180, 191, 198, 218, 222, 228, 229, 230, 249, 258, 300, 302, 312, 356, 363, 376, 389, 400, 401, 416, 449, 459, 484, 484, 486, 726, 747, 810, 814, 845, 860, 865, 910], "q = (1, 0, 1/2) ≡ (0, 1, 1/2)": [99, 99, 132, 132, 158, 158, 171, 171, 181, 181, 207, 207, 215, 215, 222, 222, 240, 240, 275, 275, 322, 322, 366, 366, 375, 375, 390, 390, 407, 407, 467, 467, 498, 498, 736, 736, 813, 813, 870, 870, 875, 875], "q = (1/2, 1/2, 0)": [99, 100, 115, 121, 132, 137, 159, 168, 180, 200, 201, 206, 226, 226, 236, 253, 256, 263, 276, 297, 308, 341, 347, 351, 376, 377, 391, 397, 405, 424, 453, 483, 486, 487, 748, 752, 770, 820, 848, 852, 859, 890], "q = (1/2, 1/2, 1/2)": [118, 118, 140, 140, 153, 153, 173, 173, 191, 191, 196, 196, 225, 225, 248, 248, 253, 253, 296, 296, 332, 332, 355, 355, 367, 367, 373, 373, 395, 395, 466, 466, 501, 501, 750, 750, 790, 790, 849, 849, 886, 886]}, "dispersion_cm-1": {"(ζ, 0, 0)": {"ζ = 0": [0, 0, 0, 107, 146, 153, 153, 173, 181, 193, 194, 196, 223, 225, 227, 243, 255, 308, 309, 314, 324, 342, 349, 364, 368, 372, 377, 392, 395, 417, 465, 478, 480, 491, 711, 770, 772, 825, 845, 856, 864, 873], "ζ = 1/2*": [86, 86, 114, 125, 145, 152, 157, 166, 171, 182, 199, 222, 234, 236, 240, 247, 261, 265, 269, 289, 323, 325, 342, 371, 373, 379, 380, 382, 405, 428, 461, 483, 484, 487, 752, 755, 776, 826, 842, 854, 858, 881], "ζ = 1": [95, 95, 123, 137, 140, 140, 140, 156, 166, 180, 191, 198, 218, 222, 228, 229, 230, 249, 258, 300, 302, 312, 356, 363, 376, 389, 400, 401, 416, 449, 459, 484, 484, 486, 726, 747, 810, 814, 845, 860, 865, 910]}, "(0, ζ, 0)": {"ζ = 0": [0, 0, 0, 107, 146, 153, 153, 170, 173, 181, 194, 196, 220, 223, 238, 243, 246, 282, 308, 309, 323, 342, 349, 368, 372, 377, 378, 392, 395, 421, 478, 480, 491, 495, 711, 731, 772, 813, 825, 845, 873, 925], "ζ = 1/2*": [60, 65, 110, 116, 143, 151, 156, 161, 162, 179, 180, 192, 221, 227, 229, 247, 249, 253, 270, 305, 314, 325, 362, 369, 374, 379, 390, 397, 413, 430, 469, 479, 487, 491, 717, 741, 792, 814, 835, 854, 867, 918], "ζ = 1": [95, 95, 123, 137, 140, 140, 140, 156, 166, 180, 191, 198, 218, 222, 228, 229, 230, 249, 258, 300, 302, 312, 356, 363, 376, 389, 400, 401, 416, 449, 459, 484, 484, 486, 726, 747, 810, 814, 845, 860, 865, 910]}, "(0, 0, ζ)": {"ζ = 0": [0, 0, 0, 107, 146, 153, 159, 170, 181, 184, 194, 196, 220, 223, 225, 243, 246, 255, 309, 323, 331, 342, 349, 364, 368, 372, 380, 392, 395, 417, 465, 480, 491, 520, 711, 731, 770, 772, 845, 864, 873, 925], "ζ = 1/4*": [42, 48, 84, 120, 137, 140, 164, 168, 184, 200, 211, 212, 218, 219, 226, 234, 247, 251, 309, 317, 324, 346, 356, 364, 364, 369, 376, 378, 393, 411, 460, 473, 505, 523, 714, 728, 769, 770, 845, 850, 894, 923], "ζ = 1/2": [83, 83, 95, 95, 144, 144, 165, 165, 208, 208, 216, 216, 220, 220, 233, 233, 242, 242, 311, 311, 332, 332, 354, 354, 368, 368, 383, 383, 384, 384, 467, 467, 520, 520, 721, 721, 768, 768, 845, 845, 914, 914]}}, "density_of_states": {"bin_width_cm-1": 50, "percent_of_modes": [0, 3, 10, 13, 14, 7, 7, 15, 3, 8, 1, 0, 0, 0, 4, 4, 4, 6, 1]}, "mean_frequency_cm-1": 381, "mean_frequency_by_element_cm-1": {"Li": 362, "Mn": 184, "V": 415, "O": 427}, "debye_temperature_of_the_mean_frequency_K": 731, "widest_gap_cm-1": 188, "branch_groups": [{"branches": 34, "range_cm-1": [0, 523], "kinetic_energy_percent": {"O": 53, "Mn": 18, "Li": 17, "V": 12}}, {"branches": 8, "range_cm-1": [711, 925], "kinetic_energy_percent": {"O": 74, "V": 25}}], "zero_point_energy_meV_per_atom": 70.9, "vibrational_free_energy_meV_per_atom": {"50 K": 71, "100 K": 70, "200 K": 61, "298 K": 46, "600 K": -37, "1000 K": -201}, "vibrational_entropy_J_per_K_mol_atoms": {"50 K": 0.8, "100 K": 4.0, "200 K": 11.8, "298 K": 18.5, "600 K": 33.2, "1000 K": 45.2}, "isochoric_heat_capacity_J_per_K_mol_atoms": {"50 K": 2.2, "100 K": 7.6, "200 K": 14.9, "298 K": 18.6, "600 K": 22.8, "1000 K": 24.1}, "isochoric_specific_heat_at_298_K_J_per_g_K": 0.737, "mean_on_site_force_constant_N_per_m": {"Li": 61, "Mn": 129, "V": 783, "O": 228}, "rms_displacement_along_one_axis_at_298_K_Å": {"Li": 0.128, "Mn": 0.082, "V": 0.07, "O": 0.091}, "rms_displacement_along_one_axis_at_0_K_Å": {"Li": 0.09, "Mn": 0.044, "V": 0.038, "O": 0.059}, "rms_displacement_by_axis_at_298_K_Å": {"Li": {"a": 0.162, "b": 0.108, "c": 0.105}, "Mn": {"a": 0.086, "b": 0.081, "c": 0.079}, "V": {"a": 0.068, "b": 0.068, "c": 0.074}, "O": {"a": 0.094, "b": 0.089, "c": 0.089}}}, "ground_state": {"method": "r²SCAN+U", "program": "dft", "energy_above_hull_meV_per_atom": 0, "magnetic_order": "antiferromagnetic"}, "notes_on_the_results": {"notes": ["The zone's boundary is listed only where a wave doubles the cell. The softest mode there has 36% of its kinetic energy on Mn, 31% on O and 27% on V, and moves the atoms mostly along a. Li moves furthest.", "The forces are those of its calculated antiferromagnetic order at 0 K."]}, "run_times": {"this_property": ["r²SCAN+U single point, 64 runs (spin-polarised): from 16 s (28 atoms, 64 k-points) to 81 s (56 atoms, 32 k-points) on 16 vCPUs (AMD EPYC), summing to 52 min.", "PBEsol+U single point, 2 runs (28 atoms, spin-polarised): 13 s (36 k-points) and 50 s (120 k-points) on 4 vCPUs.", "PBEsol+U relaxation (28 atoms, 36 k-points, spin-polarised, 6 steps): 14 s on 16 vCPUs (AMD EPYC).", "PBEsol+U single point with band energies, 2 runs (28 atoms, 120 k-points, spin-polarised): 52 s (bands at 4 k-points) and 65 s (bands at 72 k-points) on 4 vCPUs (Intel Xeon).", "PBEsol+U DFPT permittivity and Born charges with their ground state (28 atoms, 75 k-points, further k-points of its own for the field's response, spin-polarised): 90 s on 16 vCPUs (AMD EPYC).", "phonopy, phonon spectrum and thermal properties from given force constants (14 atoms): 7 s on 4 vCPUs (Intel Xeon).", "phonopy, phonon density of states from given force constants (14 atoms): 3 s on 4 vCPUs (Intel Xeon).", "phonopy, phonon dispersion from given force constants (14 atoms): 1 s on 4 vCPUs (Intel Xeon).", "Together these used 15 vCPU-hours."]}}